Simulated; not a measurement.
{"material": "amorphous SiO₂/largely crystalline HfO₂ with an oxide layer of 75% Dy and 25% Ba", "family": "dipole layers between amorphous silica and largely crystalline hafnia", "design": {"dopant": "Dy", "codopant": "Ba", "share": 25}, "added_cations_1e14_per_cm2": {"Ba": 1.81, "Dy": 5.44}, "method": "Learned potentials made this structure. NEP89 quenched the two films, and PET-MAD relaxed them, and then, with every mass set to 25 u, melted the middle of the stack at 5000 K, held it at 3200 K for 4.5 ps, cooled it to 1400 K in 9 ps and then to 100 K, and relaxed it. r²SCAN in our DFT code at 500 eV (PAW, Γ point, dipole correction) then relaxed it for up to 12 steps, towards 0.12 eV/Å. Atoms tagged 0 stayed where the potentials put them, and those tagged 2 moved as one body. The undoped stacks' and crystalline oxides' values were calculated beforehand in our DFT code, with the same PAW files. A threshold shift is the vacuum step of a blank, which is the same stack with a layer of HfO₂, less this stack's. The learned potential is poor for open 4f shells, so it melted Y in place of Dy, and only the DFT relaxation tells the two apart. There Dy is trivalent, with its 4f electrons held in the core, so their levels are left out of the gap.", "check_against_measurements": "This method missed its check: for six elements, differences between mean shifts were 0.32 V off, where 0.25 was allowed and predicting no change gives 0.44. That supports a large change's direction, and not its size. The other quantities are unchecked. No measured shift was compared for Ba. Measured with Dy alone, in other stacks: about −0.25 V from a 1 nm cap, of which an unknown share reached the interface (Van Elshocht et al., Journal of Vacuum Science and Technology B 27, 209, 2009).", "limits": "There is no silicon channel, gate metal or fixed charge, and the layer was put at the interface by hand. The potentials have no explicit long-range electrostatics. PET-MAD's energies favour large dipoles more than r²SCAN's do, so it probably exaggerates differences between layers. The slab's free faces can set its gap. The melt's height is fixed by an assumed volume for each oxide, which the added thickness mostly repeats.", "note": "This is one small glass. Its step scatters from glass to glass by 0.6 to 1.2 V, depending on the layer, so only the mean of many is a prediction. A state's shares are as our DFT code divides it among the atoms, and another division would give other shares.", "caution": "Some of these results are doubtful; see the notes after them.", "zero_of_the_shifts": "The blank only adds HfO₂ to HfO₂, which should shift nothing, yet its vacuum step lies 0.26 ± 0.05 V from that of the stack with no layer, for an unknown cause. So the zero of these shifts is unsure by about that much, and those from the blank were mostly more negative than the measured ones.", "threshold_shift_of_all_cells_V": {"mean": -0.667, "standard_error": 0.075, "cells": 128, "mean_from_the_stack_with_no_layer": -0.402}, "r2SCAN": {"vacuum_step_hafnia_less_silica_eV": -1.546, "slab_gap_eV": 3.555, "highest_filled_state_shares": {"O": 0.94, "Si": 0.0, "Hf": 0.04, "Dy": 0.01, "Ba": 0.01}, "lowest_empty_state_shares": {"O": 0.43, "Si": 0.0, "Hf": 0.57, "Dy": 0.0, "Ba": 0.0}, "threshold_shift_V": -0.134, "largest_force_left_eV_per_angstrom": 0.051, "dopants": {"Ba": {"effective_coordination_number": 6.44, "oxygen_bond_angstrom": 2.805, "share_of_its_oxygens_on_Si": 0.46, "share_of_its_oxygens_on_Hf": 0.69}, "Dy": {"effective_coordination_number": 5.27, "oxygen_bond_angstrom": 2.27, "share_of_its_oxygens_on_Si": 0.52, "share_of_its_oxygens_on_Hf": 0.38}}, "Si_O_Si_bridges": 42, "oxygens_on_one_Si": 12, "O_O_bonds": 0}, "structure_from_the_learned_potentials": {"cell_angstrom": [10.5, 10.5, 30.0], "elements": "O O Si O O Si O Si Si O O O Si O O O O O O O O O O Si O O O O O Si Si O Si Si O O O O Si O O O O Si Si O Si Si Si O O Si Si O Si O O O Si O O O Si O Si O O Si O O O Si O O Hf O O O Hf O Hf O O O O O O Hf O O Hf O O O O O Hf O Hf O Hf O Hf O Hf Hf O Hf Hf Hf O Hf O O Hf O O Hf O Hf O Hf O O O O O O O O Hf Hf O Hf O O O O Hf O Hf O O O Dy O O O Dy O O Ba O Dy O O Dy O O Dy Dy O Ba", "tags": "1011100100000111101111000110011001011110001000101000001011010010000110101212212112111221121111211222112222122221212121221122122111121112222112121111111111111111111", "positions_angstrom": [[6.405, 7.614, 11.507], [4.267, 9.809, 9.086], [4.202, 1.462, 14.272], [8.798, 1.708, 15.628], [0.533, 4.477, 11.983], [1.011, 0.326, 7.038], [6.202, 9.382, 7.165], [8.954, 3.33, 15.505], [4.406, 6.244, 7.507], [1.91, 1.123, 5.937], [3.037, 5.492, 7.898], [6.726, 3.792, 5.477], [10.164, 8.204, 6.926], [1.075, 6.526, 10.382], [3.226, 0.491, 15.148], [3.538, 1.392, 12.803], [8.597, 3.967, 11.582], [7.624, 4.59, 7.896], [2.414, 9.822, 11.02], [9.516, 7.761, 16.946], [4.257, 3.016, 14.702], [3.513, 1.265, 10.286], [8.337, 10.475, 8.156], [10.288, 6.881, 9.467], [7.386, 8.302, 9.204], [1.924, 4.105, 9.69], [8.413, 9.227, 11.735], [5.408, 3.419, 7.759], [9.9, 5.67, 8.461], [3.648, 0.316, 11.645], [5.432, 8.351, 12.606], [10.489, 1.35, 7.744], [3.357, 1.663, 6.464], [1.634, 5.071, 10.974], [8.288, 2.269, 6.824], [9.239, 6.081, 13.235], [2.887, 5.449, 11.947], [3.383, 5.504, 14.677], [7.775, 8.115, 10.762], [9.252, 4.658, 5.974], [2.946, 2.609, 7.744], [0.332, 9.541, 6.312], [4.867, 9.782, 11.981], [2.288, 4.052, 8.073], [7.985, 3.82, 6.505], [8.599, 2.178, 9.46], [7.794, 2.787, 10.789], [4.647, 9.438, 7.544], [2.86, 10.45, 9.536], [0.233, 6.815, 6.29], [1.908, 10.267, 8.262], [6.268, 4.406, 8.748], [8.918, 1.454, 8.062], [4.84, 5.424, 6.141], [3.605, 4.167, 15.625], [10.433, 8.205, 8.54], [1.6, 7.148, 13.658], [6.528, 3.667, 10.147], [7.622, 9.087, 7.819], [9.121, 7.117, 10.614], [4.16, 0.255, 6.691], [5.475, 5.844, 8.716], [9.571, 4.584, 12.718], [4.175, 7.852, 7.297], [10.364, 5.351, 6.929], [8.543, 8.26, 6.766], [1.026, 4.237, 7.072], [2.97, 6.372, 13.305], [4.214, 7.391, 13.047], [4.233, 2.712, 5.547], [7.441, 1.624, 11.821], [5.255, 3.833, 6.162], [8.231, 7.745, 20.487], [6.746, 0.761, 24.462], [7.034, 2.581, 20.394], [6.749, 4.26, 24.472], [1.495, 0.759, 24.463], [7.416, 3.84, 15.737], [2.79, 9.501, 24.094], [0.995, 8.555, 18.674], [7.049, 6.034, 20.37], [9.516, 2.509, 22.703], [5.722, 0.847, 20.877], [4.667, 0.942, 17.179], [3.131, 2.449, 18.768], [9.188, 7.761, 24.515], [6.794, 6.007, 22.511], [4.357, 4.357, 19.001], [5.593, 4.262, 20.826], [6.791, 9.511, 22.505], [1.887, 6.213, 20.349], [0.506, 0.628, 20.742], [8.864, 9.68, 18.894], [5.726, 7.731, 20.813], [6.795, 2.517, 22.509], [0.437, 7.733, 20.914], [9.421, 4.292, 18.705], [1.543, 6.005, 22.511], [2.793, 2.505, 24.096], [6.747, 7.762, 24.464], [7.246, 9.545, 20.424], [0.349, 5.765, 19.07], [8.042, 9.507, 24.089], [4.263, 9.503, 22.703], [0.129, 0.759, 22.989], [8.043, 2.507, 24.093], [5.892, 9.571, 18.978], [8.043, 6.008, 24.096], [2.792, 6.002, 24.098], [0.128, 7.758, 22.99], [3.936, 7.755, 24.521], [4.536, 0.704, 19.202], [3.941, 4.253, 24.523], [8.244, 4.254, 20.502], [5.377, 7.755, 22.993], [0.363, 0.759, 17.552], [4.265, 6.005, 22.71], [9.719, 1.037, 19.216], [1.494, 7.754, 24.466], [0.132, 4.258, 22.993], [3.076, 7.806, 20.643], [1.865, 9.389, 20.287], [9.187, 0.755, 24.514], [9.514, 9.509, 22.697], [8.296, 5.99, 18.627], [3.935, 0.75, 24.516], [1.545, 2.515, 22.509], [8.325, 2.438, 18.547], [2.719, 4.307, 20.548], [3.024, 0.69, 20.653], [4.526, 7.823, 18.992], [5.382, 4.257, 22.997], [5.694, 5.962, 18.886], [1.977, 2.392, 20.458], [3.156, 6.1, 18.73], [4.268, 2.507, 22.709], [1.541, 9.506, 22.507], [9.191, 4.256, 24.516], [5.377, 0.755, 22.991], [8.215, 0.894, 20.666], [9.694, 7.702, 18.963], [1.498, 4.258, 24.471], [4.853, 7.819, 17.01], [9.515, 6.008, 22.707], [10.126, 7.964, 12.856], [7.186, 10.256, 16.366], [5.736, 2.621, 18.84], [9.79, 4.117, 16.714], [2.31, 1.56, 16.857], [9.608, 3.652, 14.056], [4.585, 4.418, 16.9], [1.267, 6.335, 16.461], [9.445, 9.478, 14.239], [6.651, 1.962, 16.678], [6.246, 8.789, 13.936], [5.737, 0.986, 14.46], [5.172, 9.636, 15.926], [3.342, 9.575, 18.771], [0.254, 2.94, 19.582], [9.3, 9.919, 16.364], [7.646, 0.141, 13.399], [2.184, 3.637, 16.179], [6.94, 6.317, 16.326]]}, "structure_after_r2SCAN": {"cell_angstrom": [10.5, 10.5, 30.0], "elements": "O O Si O O Si O Si Si O O O Si O O O O O O O O O O Si O O O O O Si Si O Si Si O O O O Si O O O O Si Si O Si Si Si O O Si Si O Si O O O Si O O O Si O Si O O Si O O O Si O O Hf O O O Hf O Hf O O O O O O Hf O O Hf O O O O O Hf O Hf O Hf O Hf O Hf Hf O Hf Hf Hf O Hf O O Hf O O Hf O Hf O Hf O O O O O O O O Hf Hf O Hf O O O O Hf O Hf O O O Dy O O O Dy O O Ba O Dy O O Dy O O Dy Dy O Ba", "tags": "1011100100000111101111000110011001011110001000101000001011010010000110101212212112111221121111211222112222122221212121221122122111121112222112121111111111111111111", "positions_angstrom": [[6.448, 7.645, 11.478], [4.267, 9.809, 9.086], [4.371, 1.583, 14.083], [8.862, 1.695, 15.356], [0.644, 4.571, 11.952], [1.011, 0.326, 7.038], [6.202, 9.382, 7.165], [9.051, 3.314, 15.299], [4.406, 6.244, 7.507], [1.91, 1.123, 5.937], [3.037, 5.492, 7.898], [6.726, 3.792, 5.477], [10.164, 8.204, 6.926], [1.121, 6.576, 10.325], [3.344, 0.577, 14.853], [3.783, 1.635, 12.588], [8.695, 4.105, 11.435], [7.624, 4.59, 7.896], [2.485, 9.971, 11.035], [9.554, 7.753, 16.703], [4.43, 3.126, 14.534], [3.574, 1.349, 10.124], [8.337, 10.475, 8.156], [10.288, 6.881, 9.467], [7.386, 8.302, 9.204], [1.942, 4.107, 9.682], [8.46, 9.289, 11.67], [5.408, 3.419, 7.759], [9.9, 5.67, 8.461], [3.779, 0.47, 11.522], [5.492, 8.482, 12.505], [10.489, 1.35, 7.744], [3.357, 1.663, 6.464], [1.72, 5.141, 10.915], [8.288, 2.269, 6.824], [9.331, 6.13, 13.207], [3.01, 5.553, 11.813], [3.508, 5.605, 14.504], [7.812, 8.153, 10.745], [9.252, 4.658, 5.974], [2.946, 2.609, 7.744], [0.332, 9.541, 6.312], [4.984, 9.917, 11.856], [2.288, 4.052, 8.073], [7.985, 3.82, 6.505], [8.599, 2.178, 9.46], [7.854, 2.865, 10.774], [4.647, 9.438, 7.544], [2.877, 10.497, 9.506], [0.233, 6.815, 6.29], [1.908, 10.267, 8.262], [6.268, 4.406, 8.748], [8.918, 1.454, 8.062], [4.84, 5.424, 6.141], [3.733, 4.26, 15.429], [10.433, 8.205, 8.54], [1.666, 7.198, 13.518], [6.542, 3.684, 10.151], [7.622, 9.087, 7.819], [9.145, 7.132, 10.618], [4.16, 0.255, 6.691], [5.475, 5.844, 8.716], [9.656, 4.658, 12.614], [4.175, 7.852, 7.297], [10.364, 5.351, 6.929], [8.543, 8.26, 6.766], [1.026, 4.237, 7.072], [3.065, 6.484, 13.163], [4.232, 7.58, 12.938], [4.233, 2.712, 5.547], [7.566, 1.754, 11.87], [5.255, 3.833, 6.162], [8.336, 7.763, 20.226], [6.875, 0.768, 24.173], [7.14, 2.586, 20.114], [6.878, 4.267, 24.183], [1.624, 0.766, 24.174], [7.536, 3.864, 15.545], [2.919, 9.508, 23.805], [1.062, 8.61, 18.374], [7.159, 6.05, 20.092], [9.645, 2.516, 22.414], [5.84, 0.848, 20.59], [4.721, 0.994, 16.918], [3.221, 2.473, 18.491], [9.316, 7.768, 24.226], [6.923, 6.014, 22.222], [4.462, 4.377, 18.753], [5.708, 4.272, 20.548], [6.92, 9.518, 22.216], [2.0, 6.222, 20.06], [0.632, 0.64, 20.466], [8.959, 9.7, 18.635], [5.841, 7.763, 20.526], [6.924, 2.524, 22.22], [0.554, 7.742, 20.618], [9.517, 4.302, 18.466], [1.672, 6.012, 22.222], [2.922, 2.512, 23.807], [6.876, 7.769, 24.175], [7.346, 9.566, 20.132], [0.445, 5.778, 18.801], [8.171, 9.514, 23.8], [4.392, 9.51, 22.414], [0.258, 0.766, 22.7], [8.172, 2.514, 23.804], [5.996, 9.598, 18.675], [8.172, 6.015, 23.807], [2.92, 6.01, 23.809], [0.257, 7.765, 22.701], [4.065, 7.762, 24.232], [4.625, 0.713, 18.934], [4.07, 4.26, 24.234], [8.346, 4.263, 20.241], [5.506, 7.762, 22.704], [0.471, 0.817, 17.321], [4.394, 6.012, 22.421], [9.821, 1.065, 18.98], [1.624, 7.762, 24.177], [0.261, 4.265, 22.704], [3.178, 7.82, 20.351], [1.972, 9.405, 19.984], [9.316, 0.762, 24.225], [9.643, 9.516, 22.408], [8.396, 5.991, 18.366], [4.064, 0.757, 24.227], [1.674, 2.522, 22.22], [8.419, 2.446, 18.294], [2.839, 4.321, 20.274], [3.138, 0.707, 20.381], [4.628, 7.821, 18.714], [5.511, 4.264, 22.708], [5.796, 5.985, 18.629], [2.084, 2.409, 20.176], [3.253, 6.116, 18.447], [4.397, 2.514, 22.42], [1.67, 9.513, 22.218], [9.32, 4.263, 24.228], [5.506, 0.762, 22.702], [8.332, 0.907, 20.418], [9.785, 7.701, 18.718], [1.627, 4.264, 24.182], [4.972, 7.824, 16.75], [9.644, 6.015, 22.418], [10.216, 8.021, 12.742], [7.292, 10.291, 16.134], [5.828, 2.624, 18.576], [9.926, 4.067, 16.493], [2.405, 1.616, 16.575], [9.725, 3.642, 13.872], [4.718, 4.482, 16.691], [1.244, 6.302, 16.152], [9.588, 9.495, 14.117], [6.729, 1.994, 16.444], [6.318, 8.894, 13.828], [5.885, 1.093, 14.331], [5.255, 9.682, 15.738], [3.442, 9.589, 18.481], [0.328, 2.975, 19.39], [9.412, 9.926, 16.22], [7.792, 0.225, 13.384], [2.306, 3.706, 15.94], [7.062, 6.368, 16.027]]}, "notes_on_the_results": {"known_limit": "Where our DFT code holds a lanthanide's 4f shell in the core, it uses pslibrary's PAW files with an added f projector. That projector was set by agreement with VASP, so a repeat in VASP isn't wholly independent. "}, "run_times": ["melt and quench of 2 cells with the learned potential PET-MAD, 64 runs (163 atoms): 2,041 to 4,757 s each on 4 vCPUs (AMD EPYC, Intel Xeon).", "r²SCAN relaxation in our DFT code, 128 runs (163 atoms): 119 to 1,450 s each on 16 vCPUs (AMD EPYC, Intel Xeon).", "HSE06 single point in our DFT code, 4 runs (163 atoms): 458 to 1,595 s each on 16 vCPUs (AMD EPYC, Intel Xeon)."]}